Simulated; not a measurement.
{"formula": "La2S3", "space_group": "Pnma", "property": "large polarons", "method": {"name": "r²SCAN+rVV10, by Fröhlich's model and Feynman's solution of it, from the band masses, the Born charges and the vibrations at Γ, with the response to a field in r²SCAN", "program": "dft", "known_error": "In our tests on six simple semiconductors and halides, the electrons' coupling lay within 20% of the value that follows from measurements in five (listed by Devreese, arXiv:cond-mat/0004497) and was half of it in CuCl (whose measured phonon we took from memory), and holes, edges of d or f bands and compounds of Pb, Bi or Po weren't tested."}, "notes": ["Masses are in electron masses, at the polar phonons' energy from each band edge, and α is the Fröhlich coupling. The model leaves out short-range forces, which can trap a carrier whatever its α.", "Here k is in the reciprocal vectors of the cell that is given.", "The remaining notes are on the crystal's structure and ground state.", "The gap in r²SCAN+rVV10 is typically 20 to 30% too narrow, by our tests."], "caution": "Some of these results are doubtful; see the notes after them.", "values": {"electron_frohlich_coupling": 1.24, "electron_polaron_binding_meV": 45, "electron_polaron_mass_m_e": 0.61, "hole_frohlich_coupling": null, "hole_polaron_binding_meV": null, "hole_polaron_mass_m_e": null, "mean_longitudinal_polar_phonon_meV": 36}, "structure": {"cell": {"a": 7.587, "b": 4.15, "c": 15.844}, "sites": [["La", "4c", 0.145, 0.25, 0.2045], ["La", "4c", 0.2645, 0.25, 0.9558], ["S", "4c", 0.0103, 0.25, 0.3903], ["S", "4c", 0.1462, 0.25, 0.7802], ["S", "4c", 0.3714, 0.25, 0.567]], "relaxed_in": "r²SCAN+rVV10", "starting_structure": "a measured one from the Crystallography Open Database"}, "ground_state": {"method": "r²SCAN+rVV10", "program": "dft", "energy_above_hull_meV_per_atom": 0, "magnetic_order": "none"}, "notes_on_the_results": {"notes": ["ε∞ is 6.89 and ε₀ is 18.5, and 1/ε∞ − 1/ε₀, as a mean over directions, is 0.0911. The longitudinal polar modes that screen most lie between 33 and 39 meV.", "Electrons, at Γ: the conductivity mass is 0.49, and α uses ⟨√m⟩² = 0.49. Summed over the polar modes, α is 1.24, and with a mean phonon of 36 meV the length √(ħ/2mω) is 14.7 Å. The polaron is bound by 45.4 meV, and its mass is 0.61.", "Holes, at Γ: the conductivity mass is 0.76, and α uses ⟨√m⟩² = 0.97, over 2 bands. Summed over the polar modes, α is 1.74, and with a mean phonon of 36 meV the length √(ħ/2mω) is 10.4 Å. The polaron is bound by 64.6 meV, and its mass is 1.1. The bands' mixing, which is left out, would make the polaron heavier. By direction and band, the masses run from about 0.33 to 1.9 or more, so one mass stands for them only roughly. None of these numbers for the holes counts as a value, since in r²SCAN+rVV10 another valley at a point near k = (0.41, 0, 0), or a flat stretch of the band, lies within 0.05 eV of their edge, and the model leaves that out.", "With so narrow a calculated gap, ε∞ and a light band's mass can be far off, and the polarons' values with them.", "The remaining notes are on the crystal's structure and ground state.", "Learned potentials relaxed some other structures of this formula and put them higher, and DFT didn't calculate them, so one may still be lower."]}, "run_times": {"this_property": ["r²SCAN+rVV10 finite-difference Γ-point phonons with their ground state (20 atoms, 40 k-points): 3.0 min on 16 vCPUs (AMD EPYC).", "r²SCAN DFPT permittivity and Born charges with their ground state (20 atoms, 40 k-points, further k-points of its own for the field's response): 56 s on 16 vCPUs (AMD EPYC).", "r²SCAN+rVV10 single point with band energies (20 atoms, 24 k-points, bands at 56 k-points): 16 s on 16 vCPUs (AMD EPYC).", "r²SCAN+rVV10 single point with band energies, 3 runs (20 atoms, 24 k-points): from 16 s (bands at 4 k-points) to 20 s (bands at 7 k-points) on 4 vCPUs (AMD EPYC), summing to 54 s.", "Together these used 71 vCPU-minutes."]}}